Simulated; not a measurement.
{"material": "amorphous SiO₂/largely crystalline HfO₂ with an oxide layer of 75% Ta and 25% Gd", "family": "dipole layers between amorphous silica and largely crystalline hafnia", "design": {"dopant": "Gd", "codopant": "Ta", "share": 75}, "added_cations_1e14_per_cm2": {"Gd": 1.81, "Ta": 5.44}, "method": "Learned potentials made this structure. NEP89 quenched the two films, and PET-MAD relaxed them, and then, with every mass set to 25 u, melted the middle of the stack at 5000 K, held it at 3200 K for 4.5 ps, cooled it to 1400 K in 9 ps and then to 100 K, and relaxed it. r²SCAN in VASP at 420 eV (PAW, Γ point, dipole correction) then relaxed it for up to 12 steps, towards 0.12 eV/Å. Atoms tagged 0 stayed where the potentials put them, and those tagged 2 moved as one body. A threshold shift is the vacuum step of a blank, which is the same stack with a layer of HfO₂, less this stack's. The learned potential is poor for open 4f shells, so it melted Y in place of Gd, and only the DFT relaxation tells the two apart. There Gd is trivalent, with its 4f electrons held in the core, so their levels are left out of the gap. Our DFT code has no PAW file of Eu, Gd or Yb with 4f in the core, so VASP calculated these cells. The undoped ones are our DFT code's.", "check_against_measurements": "This method missed its check: for six elements, differences between mean shifts were 0.32 V off, where 0.25 was allowed and predicting no change gives 0.44. That supports a large change's direction, and not its size. The other quantities are unchecked. Measured with Gd alone, in other stacks: about −0.35 V from a cap of unknown dose, though +0.11 V without the gate's silicon overlayer (Caraveo-Frescas et al., Applied Physics Letters, 2012).", "limits": "There is no silicon channel, gate metal or fixed charge, and the layer was put at the interface by hand. The potentials have no explicit long-range electrostatics. PET-MAD's energies favour large dipoles more than r²SCAN's do, so it probably exaggerates differences between layers. The slab's free faces can set its gap. The melt's height is fixed by an assumed volume for each oxide, which the added thickness mostly repeats.", "note": "This is one small glass. Its step scatters from glass to glass by 0.6 to 1.2 V, depending on the layer, so only the mean of many is a prediction. A state's shares are of its weight inside VASP's PAW spheres, and another division would give other shares.", "zero_of_the_shifts": "The blank only adds HfO₂ to HfO₂, which should shift nothing, yet its vacuum step lies 0.26 ± 0.05 V from that of the stack with no layer, for an unknown cause. So the zero of these shifts is unsure by about that much, and those from the blank were mostly more negative than the measured ones. This layer's mean shift is negative from the blank and positive from the stack with no layer, so the calculation doesn't show which way it moves a threshold.", "threshold_shift_of_all_cells_V": {"mean": -0.2, "standard_error": 0.069, "cells": 125, "mean_from_the_stack_with_no_layer": 0.067}, "r2SCAN": {"vacuum_step_hafnia_less_silica_eV": -1.098, "slab_gap_eV": 3.733, "highest_filled_state_shares": {"O": 0.92, "Si": 0.0, "Hf": 0.08, "Ta": 0.01, "Gd": 0.0}, "lowest_empty_state_shares": {"O": 0.14, "Si": 0.01, "Hf": 0.08, "Ta": 0.73, "Gd": 0.04}, "threshold_shift_V": -0.004, "largest_force_left_eV_per_angstrom": 0.117, "dopants": {"Gd": {"effective_coordination_number": 5.25, "oxygen_bond_angstrom": 2.31, "share_of_its_oxygens_on_Si": 0.33, "share_of_its_oxygens_on_Hf": 0.67}, "Ta": {"effective_coordination_number": 5.03, "oxygen_bond_angstrom": 1.944, "share_of_its_oxygens_on_Si": 0.12, "share_of_its_oxygens_on_Hf": 0.73}}, "Si_O_Si_bridges": 45, "oxygens_on_one_Si": 6, "O_O_bonds": 0}, "structure_from_the_learned_potentials": {"cell_angstrom": [10.5, 10.5, 30.0], "elements": "O Si O Si O O Si Si O Si O Si O O O O Si O O O O Si Si O O O Si O O O O O Si O O O O Si O O O O Si O O Si Si Si O O O Si O O Si O O O O O O Si Si O O O O O Si Si Si Si O O O O O Hf O Hf O Hf O O O O Hf O O O Hf O O O Hf Hf O O O O O Hf O O O Hf O O O O O Hf Hf Hf Hf Hf Hf O O Hf O O O O Hf Hf O Hf O O Hf O Hf O O O O Hf Hf Hf O O O O O O O Ta O O Ta Ta Gd Ta O Gd O Ta O O O O O O O O Ta O O O", "tags": "11000111100000111010100001100110101010001001010000001100100111111111110012121112111122121221121111122122122212211212212221221212222211112212121111111111111111111111111111", "positions_angstrom": [[7.537, 8.565, 14.267], [6.819, 2.316, 11.368], [5.775, 4.204, 5.725], [0.482, 7.724, 6.369], [7.397, 4.171, 7.735], [2.758, 3.72, 10.131], [5.736, 10.317, 10.931], [7.463, 9.872, 13.233], [6.703, 3.494, 12.491], [7.151, 4.893, 6.288], [1.87, 5.605, 8.604], [2.647, 4.184, 8.614], [4.549, 8.046, 6.626], [10.038, 4.964, 7.6], [6.92, 2.756, 9.825], [6.795, 5.452, 10.904], [6.16, 6.692, 10.099], [0.224, 9.252, 5.824], [7.402, 7.768, 10.025], [6.677, 8.81, 7.739], [5.54, 1.322, 11.492], [1.114, 0.074, 6.277], [10.056, 5.0, 5.969], [2.691, 8.866, 8.53], [0.391, 0.531, 7.645], [0.956, 4.565, 12.034], [2.452, 4.039, 11.683], [0.072, 7.45, 7.944], [1.223, 1.496, 5.496], [10.171, 5.873, 10.115], [0.371, 1.504, 12.234], [8.544, 4.627, 5.464], [2.87, 9.28, 10.118], [0.797, 4.043, 5.488], [2.701, 2.524, 12.286], [3.434, 2.932, 5.78], [6.86, 10.371, 9.779], [5.918, 7.465, 7.258], [4.088, 4.281, 7.879], [10.306, 6.548, 5.486], [4.611, 9.636, 14.918], [8.363, 1.619, 7.83], [0.286, 5.98, 8.625], [9.603, 3.369, 10.731], [2.669, 10.062, 6.33], [7.255, 5.06, 12.421], [9.507, 0.617, 8.452], [7.537, 9.067, 9.085], [5.611, 6.534, 8.55], [2.092, 7.518, 6.317], [8.942, 9.605, 8.557], [4.738, 3.371, 6.682], [8.174, 1.503, 11.792], [9.949, 0.989, 9.926], [7.131, 2.637, 8.22], [1.788, 3.089, 7.742], [8.886, 5.222, 12.402], [5.706, 2.26, 7.453], [6.842, 6.506, 6.32], [6.646, 5.663, 13.782], [4.433, 9.657, 10.324], [9.664, 1.827, 11.231], [3.584, 7.0, 11.924], [4.969, 7.137, 11.093], [3.329, 5.371, 12.084], [2.544, 7.944, 11.04], [6.428, 9.407, 12.091], [2.125, 0.138, 10.697], [1.932, 1.049, 12.087], [10.025, 4.804, 11.33], [1.808, 2.898, 6.104], [3.081, 8.616, 6.964], [10.203, 0.934, 18.814], [2.062, 9.05, 24.532], [5.932, 8.106, 20.036], [5.563, 9.048, 24.528], [5.59, 0.594, 20.803], [0.235, 6.372, 20.339], [9.065, 5.484, 20.934], [3.814, 2.65, 24.094], [9.013, 2.66, 20.837], [8.552, 1.441, 17.453], [7.244, 2.744, 18.965], [6.779, 9.751, 16.536], [3.816, 4.12, 22.703], [7.315, 4.119, 22.712], [3.868, 6.218, 17.156], [2.072, 6.607, 24.476], [1.984, 5.431, 20.915], [0.312, 4.123, 22.715], [7.312, 2.646, 24.098], [7.436, 0.149, 18.754], [2.258, 2.692, 20.899], [9.062, 6.606, 24.483], [3.657, 7.768, 20.475], [0.311, 2.084, 20.431], [9.444, 3.21, 17.12], [7.373, 5.721, 18.76], [3.822, 6.241, 19.256], [2.066, 3.798, 24.524], [7.317, 1.394, 22.512], [7.587, 1.297, 20.461], [3.821, 6.648, 22.517], [0.305, 1.397, 22.517], [2.423, 7.477, 16.319], [5.566, 5.237, 23.0], [0.31, 9.368, 22.718], [7.316, 6.646, 22.521], [0.467, 8.799, 17.955], [3.811, 9.368, 22.711], [9.061, 3.797, 24.532], [5.703, 9.429, 18.412], [2.783, 4.151, 19.592], [3.814, 7.899, 24.104], [2.664, 9.156, 14.61], [0.312, 7.902, 24.111], [9.063, 5.238, 23.008], [4.711, 0.501, 17.401], [5.564, 1.354, 24.464], [7.313, 7.898, 24.108], [3.812, 1.393, 22.512], [9.144, 0.003, 20.932], [7.315, 9.366, 22.713], [5.564, 6.604, 24.477], [0.17, 9.527, 19.801], [0.311, 2.65, 24.102], [2.784, 1.85, 18.544], [5.564, 10.482, 22.995], [0.315, 6.649, 22.526], [9.061, 9.049, 24.536], [2.061, 10.485, 23.0], [5.56, 3.796, 24.524], [3.641, 1.186, 20.312], [6.955, 2.093, 16.236], [2.346, 0.041, 13.27], [5.969, 5.308, 20.824], [2.061, 1.358, 24.468], [9.061, 10.486, 23.001], [7.489, 6.816, 20.396], [2.066, 5.239, 23.002], [1.516, 2.722, 16.268], [9.059, 1.355, 24.475], [0.719, 3.724, 19.153], [9.355, 7.924, 20.115], [6.778, 0.607, 14.012], [5.335, 4.516, 17.467], [9.092, 9.969, 13.206], [9.351, 9.216, 15.023], [0.349, 6.13, 18.291], [9.352, 0.237, 16.049], [5.808, 0.567, 15.702], [6.18, 4.272, 19.148], [5.766, 3.949, 15.32], [2.961, 1.562, 16.695], [5.164, 7.806, 17.201], [5.651, 7.589, 14.852], [2.553, 4.665, 17.605], [0.575, 4.143, 17.182], [3.867, 9.542, 19.527], [9.177, 7.724, 16.19], [3.682, 7.678, 13.407], [4.605, 3.196, 19.838], [1.629, 8.027, 20.371], [0.628, 8.6, 14.842], [4.361, 2.177, 15.461], [1.722, 0.212, 20.75], [0.504, 7.335, 16.763], [0.397, 5.51, 15.907], [4.582, 5.735, 15.378], [2.286, 10.476, 16.125]]}, "structure_after_r2SCAN": {"cell_angstrom": [10.5, 10.5, 30.0], "elements": "O Si O Si O O Si Si O Si O Si O O O O Si O O O O Si Si O O O Si O O O O O Si O O O O Si O O O O Si O O Si Si Si O O O Si O O Si O O O O O O Si Si O O O O O Si Si Si Si O O O O O Hf O Hf O Hf O O O O Hf O O O Hf O O O Hf Hf O O O O O Hf O O O Hf O O O O O Hf Hf Hf Hf Hf Hf O O Hf O O O O Hf Hf O Hf O O Hf O Hf O O O O Hf Hf Hf O O O O O O O Ta O O Ta Ta Gd Ta O Gd O Ta O O O O O O O O Ta O O O", "tags": "11000111100000111010100001100110101010001001010000001100100111111111110012121112111122121221121111122122122212211212212221221212222211112212121111111111111111111111111111", "positions_angstrom": [[7.655, 8.474, 14.215], [6.852, 2.274, 11.368], [5.775, 4.204, 5.725], [0.482, 7.724, 6.369], [7.397, 4.171, 7.735], [2.746, 3.695, 10.122], [5.751, 10.28, 10.96], [7.555, 9.796, 13.206], [6.767, 3.469, 12.471], [7.151, 4.893, 6.288], [1.87, 5.605, 8.604], [2.647, 4.184, 8.614], [4.549, 8.046, 6.626], [10.038, 4.964, 7.6], [6.924, 2.727, 9.823], [6.839, 5.423, 10.87], [6.185, 6.671, 10.092], [0.224, 9.252, 5.824], [7.418, 7.753, 10.005], [6.677, 8.81, 7.739], [5.566, 1.29, 11.518], [1.114, 0.074, 6.277], [10.056, 5.0, 5.969], [2.691, 8.866, 8.53], [0.391, 0.531, 7.645], [0.992, 4.568, 12.03], [2.477, 4.012, 11.683], [0.072, 7.45, 7.944], [1.223, 1.496, 5.496], [10.176, 5.852, 10.111], [0.406, 1.464, 12.234], [8.544, 4.627, 5.464], [2.884, 9.249, 10.126], [0.797, 4.043, 5.488], [2.723, 2.498, 12.281], [3.434, 2.932, 5.78], [6.856, 10.358, 9.788], [5.918, 7.465, 7.258], [4.088, 4.281, 7.879], [10.306, 6.548, 5.486], [4.688, 9.591, 14.901], [8.363, 1.619, 7.83], [0.286, 5.98, 8.625], [9.629, 3.347, 10.767], [2.669, 10.062, 6.33], [7.297, 5.041, 12.392], [9.507, 0.617, 8.452], [7.537, 9.067, 9.085], [5.611, 6.534, 8.55], [2.092, 7.518, 6.317], [8.942, 9.605, 8.557], [4.738, 3.371, 6.682], [8.204, 1.458, 11.785], [9.967, 0.988, 9.916], [7.131, 2.637, 8.22], [1.788, 3.089, 7.742], [8.922, 5.227, 12.4], [5.706, 2.26, 7.453], [6.842, 6.506, 6.32], [6.686, 5.642, 13.744], [4.447, 9.621, 10.354], [9.698, 1.798, 11.242], [3.616, 6.962, 11.921], [5.009, 7.104, 11.102], [3.374, 5.333, 12.059], [2.574, 7.893, 11.023], [6.47, 9.357, 12.091], [2.144, 0.105, 10.707], [1.969, 1.012, 12.102], [10.057, 4.792, 11.334], [1.808, 2.898, 6.104], [3.081, 8.616, 6.964], [10.356, 0.828, 18.797], [2.245, 8.956, 24.488], [6.138, 8.001, 19.977], [5.745, 8.954, 24.484], [5.766, 0.5, 20.772], [0.418, 6.28, 20.318], [9.252, 5.395, 20.905], [3.996, 2.556, 24.05], [9.192, 2.536, 20.796], [8.733, 1.342, 17.437], [7.406, 2.638, 18.953], [6.875, 9.608, 16.497], [3.998, 4.026, 22.659], [7.498, 4.025, 22.668], [3.98, 6.147, 17.157], [2.254, 6.513, 24.433], [2.155, 5.338, 20.887], [0.495, 4.029, 22.672], [7.495, 2.552, 24.055], [7.595, 0.054, 18.709], [2.437, 2.596, 20.889], [9.245, 6.512, 24.44], [3.815, 7.672, 20.461], [0.49, 1.983, 20.406], [9.606, 3.113, 17.117], [7.578, 5.622, 18.735], [3.984, 6.148, 19.249], [2.249, 3.705, 24.48], [7.499, 1.3, 22.469], [7.762, 1.184, 20.425], [4.004, 6.554, 22.474], [0.488, 1.303, 22.474], [2.551, 7.407, 16.299], [5.748, 5.143, 22.956], [0.493, 9.274, 22.674], [7.498, 6.552, 22.478], [0.598, 8.689, 17.954], [3.994, 9.274, 22.668], [9.243, 3.703, 24.488], [5.852, 9.33, 18.401], [2.944, 4.042, 19.58], [3.997, 7.805, 24.061], [2.755, 9.121, 14.613], [0.495, 7.808, 24.068], [9.245, 5.144, 22.964], [4.848, 0.415, 17.413], [5.747, 1.26, 24.42], [7.496, 7.804, 24.064], [3.994, 1.299, 22.468], [9.315, -0.106, 20.899], [7.498, 9.272, 22.67], [5.747, 6.51, 24.434], [0.339, 9.426, 19.788], [0.494, 2.556, 24.058], [2.917, 1.78, 18.547], [5.746, 10.388, 22.951], [0.498, 6.555, 22.482], [9.243, 8.955, 24.492], [2.244, 10.391, 22.957], [5.743, 3.702, 24.481], [3.816, 1.101, 20.288], [7.111, 1.978, 16.25], [2.405, 0.006, 13.278], [6.153, 5.219, 20.793], [2.244, 1.264, 24.425], [9.244, 10.392, 22.958], [7.685, 6.717, 20.365], [2.248, 5.145, 22.958], [1.677, 2.661, 16.242], [9.242, 1.261, 24.431], [0.89, 3.627, 19.152], [9.538, 7.819, 20.1], [6.883, 0.527, 14.004], [5.501, 4.475, 17.451], [9.183, 9.9, 13.153], [9.466, 9.134, 14.974], [0.509, 6.025, 18.264], [9.471, 0.152, 16.017], [5.938, 0.49, 15.707], [6.362, 4.188, 19.119], [5.9, 3.887, 15.295], [3.089, 1.475, 16.698], [5.258, 7.726, 17.204], [5.735, 7.55, 14.86], [2.714, 4.576, 17.602], [0.722, 4.072, 17.18], [4.046, 9.435, 19.528], [9.292, 7.652, 16.164], [3.714, 7.635, 13.402], [4.767, 3.099, 19.797], [1.804, 7.931, 20.351], [0.751, 8.515, 14.804], [4.499, 2.088, 15.464], [1.898, 0.12, 20.709], [0.624, 7.249, 16.724], [0.512, 5.424, 15.877], [4.664, 5.653, 15.381], [2.378, 10.392, 16.14]]}, "run_times": ["melt and quench of 2 cells with the learned potential PET-MAD, 64 runs (170 atoms): 2,797 to 6,468 s each on 4 vCPUs (AMD EPYC, Intel Xeon).", "r²SCAN relaxation in VASP, 127 runs (170 atoms): 1,144 to 11,300 s each on 16 vCPUs (AMD EPYC, Intel Xeon).", "HSE06 single point in VASP, 4 runs (170 atoms): 1,618 to 2,633 s each on 16 vCPUs (AMD EPYC)."]}